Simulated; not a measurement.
{"formula": "Mn2(PO4)(P2O7)", "space_group": "P-1", "property": "infrared spectrum", "method": {"name": "r²SCAN+U (U = 1.7 eV on Mn), from the harmonic vibrations at Γ and the Born charges, with those charges from Berry phases, and with the electronic permittivity in HSE06", "program": "dft", "known_error": "In our tests of r²SCAN on 200 measured infrared and Raman lines of 41 crystals, half of the frequencies were within 1.6% and nine in ten within 7%, soft ones worst, but no intensity was compared with a measurement; none of those tests was on a magnet."}, "notes": ["In our tests HSE06's electronic permittivity was 5% below the measured one in MnO, and 7 to 25% below PBEsol+U's in four oxides.", "By symmetry, the optical modes are 48Ag, seen in Raman spectra alone; and 45Au, seen in infrared spectra alone.", "Only a few kinds of bond are examined in naming a mode's motion, so it may also stretch others.", "The lines are at their harmonic, transverse frequencies. Stability away from Γ wasn't calculated. Intensities are areas, averaged over directions and for a mole of the formula as it's written. A relative one has the largest as 100, and is null where symmetry forbids the line. Only the main shares of the kinetic energy are given.", "The remaining notes are on the crystal's structure and ground state.", "In our tests on oxides, the gap in r²SCAN with a U missed measured ones by 0.5 eV on average, and was about as often too wide as too narrow.", "r²SCAN+U can choose the wrong magnetic order, or give one to a crystal that really has none.", "With a U, an order of the d orbitals can distort a crystal far more than it really does."], "values": {"infrared_active_lines": 45, "strongest_line_cm-1": 994, "its_intensity_km_per_mol": 2696, "total_intensity_km_per_mol": 18035, "highest_polar_longitudinal_frequency_cm-1": 1277, "lines": [{"frequency_cm-1": 59, "symmetry": "Ag", "relative_intensity": null, "raman_active": true, "kinetic_energy": "O 92%"}, {"frequency_cm-1": 119, "symmetry": "Au", "relative_intensity": 0, "raman_active": false, "kinetic_energy": "O 82%"}, {"frequency_cm-1": 131, "symmetry": "Ag", "relative_intensity": null, "raman_active": true, "kinetic_energy": "O 73%, P 22%"}, {"frequency_cm-1": 136, "symmetry": "Ag", "relative_intensity": null, "raman_active": true, "kinetic_energy": "O 78%"}, {"frequency_cm-1": 145, "symmetry": "Au", "relative_intensity": 0, "raman_active": false, "kinetic_energy": "O 54%, Mn 32%"}, {"frequency_cm-1": 147, "symmetry": "Ag", "relative_intensity": null, "raman_active": true, "kinetic_energy": "O 65%, P 30%", "motion": "shifts P₂O₇ groups"}, {"frequency_cm-1": 155, "symmetry": "Au", "relative_intensity": 0, "raman_active": false, "kinetic_energy": "O 69%, Mn 23%"}, {"frequency_cm-1": 162, "symmetry": "Ag", "relative_intensity": null, "raman_active": true, "kinetic_energy": "O 66%, Mn 21%"}, {"frequency_cm-1": 169, "symmetry": "Au", "relative_intensity": 0, "raman_active": false, "kinetic_energy": "O 59%, P 31%"}, {"frequency_cm-1": 178, "symmetry": "Ag", "relative_intensity": null, "raman_active": true, "kinetic_energy": "O 70%, P 16%"}, {"frequency_cm-1": 182, "symmetry": "Ag", "relative_intensity": null, "raman_active": true, "kinetic_energy": "O 69%, P 17%"}, {"frequency_cm-1": 183, "symmetry": "Au", "relative_intensity": 0, "raman_active": false, "kinetic_energy": "O 75%"}, {"frequency_cm-1": 190, "symmetry": "Ag", "relative_intensity": null, "raman_active": true, "kinetic_energy": "Mn 50%, O 34%, P 16%"}, {"frequency_cm-1": 192, "symmetry": "Au", "relative_intensity": 0, "raman_active": false, "kinetic_energy": "O 75%"}, {"frequency_cm-1": 198, "symmetry": "Ag", "relative_intensity": null, "raman_active": true, "kinetic_energy": "Mn 41%, O 40%, P 19%"}, {"frequency_cm-1": 206, "symmetry": "Au", "relative_intensity": 0, "raman_active": false, "kinetic_energy": "O 82%"}, {"frequency_cm-1": 207, "symmetry": "Ag", "relative_intensity": null, "raman_active": true, "kinetic_energy": "O 59%, P 22%, Mn 20%"}, {"frequency_cm-1": 212, "symmetry": "Ag", "relative_intensity": null, "raman_active": true, "kinetic_energy": "O 69%, Mn 19%"}, {"frequency_cm-1": 220, "symmetry": "Au", "relative_intensity": 4, "raman_active": false, "kinetic_energy": "O 80%, Mn 16%", "motion": "bends P₂O₇ groups"}, {"frequency_cm-1": 235, "symmetry": "Ag", "relative_intensity": null, "raman_active": true, "kinetic_energy": "O 62%, Mn 26%"}, {"frequency_cm-1": 240, "symmetry": "Au", "relative_intensity": 2, "raman_active": false, "kinetic_energy": "O 77%, Mn 18%"}, {"frequency_cm-1": 247, "symmetry": "Au", "relative_intensity": 8, "raman_active": false, "kinetic_energy": "O 68%, Mn 24%"}, {"frequency_cm-1": 257, "symmetry": "Ag", "relative_intensity": null, "raman_active": true, "kinetic_energy": "O 67%, Mn 23%"}, {"frequency_cm-1": 261, "symmetry": "Au", "relative_intensity": 4, "raman_active": false, "kinetic_energy": "O 72%, Mn 18%"}, {"frequency_cm-1": 269, "symmetry": "Ag", "relative_intensity": null, "raman_active": true, "kinetic_energy": "O 60%, Mn 33%"}, {"frequency_cm-1": 278, "symmetry": "Ag", "relative_intensity": null, "raman_active": true, "kinetic_energy": "O 65%, Mn 24%"}, {"frequency_cm-1": 281, "symmetry": "Au", "relative_intensity": 9, "raman_active": false, "kinetic_energy": "O 53%, Mn 40%"}, {"frequency_cm-1": 289, "symmetry": "Au", "relative_intensity": 1, "raman_active": false, "kinetic_energy": "O 67%, Mn 28%"}, {"frequency_cm-1": 295, "symmetry": "Ag", "relative_intensity": null, "raman_active": true, "kinetic_energy": "Mn 48%, O 46%"}, {"frequency_cm-1": 301, "symmetry": "Ag", "relative_intensity": null, "raman_active": true, "kinetic_energy": "O 78%"}, {"frequency_cm-1": 303, "symmetry": "Au", "relative_intensity": 2, "raman_active": false, "kinetic_energy": "O 65%, Mn 29%"}, {"frequency_cm-1": 320, "symmetry": "Au", "relative_intensity": 1, "raman_active": false, "kinetic_energy": "O 67%, Mn 23%"}, {"frequency_cm-1": 331, "symmetry": "Ag", "relative_intensity": null, "raman_active": true, "kinetic_energy": "O 74%, Mn 18%", "motion": "bends P₂O₇ groups"}, {"frequency_cm-1": 346, "symmetry": "Au", "relative_intensity": 4, "raman_active": false, "kinetic_energy": "O 68%, Mn 24%"}, {"frequency_cm-1": 350, "symmetry": "Ag", "relative_intensity": null, "raman_active": true, "kinetic_energy": "O 59%, Mn 38%"}, {"frequency_cm-1": 352, "symmetry": "Ag", "relative_intensity": null, "raman_active": true, "kinetic_energy": "O 66%, Mn 24%"}, {"frequency_cm-1": 359, "symmetry": "Au", "relative_intensity": 8, "raman_active": false, "kinetic_energy": "O 81%", "motion": "bends P₂O₇ groups"}, {"frequency_cm-1": 380, "symmetry": "Ag", "relative_intensity": null, "raman_active": true, "kinetic_energy": "O 84%"}, {"frequency_cm-1": 380, "symmetry": "Au", "relative_intensity": 23, "raman_active": false, "kinetic_energy": "O 77%, Mn 15%", "motion": "bends P₂O₇ groups"}, {"frequency_cm-1": 391, "symmetry": "Au", "relative_intensity": 1, "raman_active": false, "kinetic_energy": "O 89%"}, {"frequency_cm-1": 394, "symmetry": "Ag", "relative_intensity": null, "raman_active": true, "kinetic_energy": "O 79%"}, {"frequency_cm-1": 397, "symmetry": "Au", "relative_intensity": 24, "raman_active": false, "kinetic_energy": "O 71%, Mn 20%"}, {"frequency_cm-1": 407, "symmetry": "Ag", "relative_intensity": null, "raman_active": true, "kinetic_energy": "O 84%", "motion": "bends P₂O₇ groups"}, {"frequency_cm-1": 409, "symmetry": "Au", "relative_intensity": 7, "raman_active": false, "kinetic_energy": "O 82%", "motion": "bends P₂O₇ groups"}, {"frequency_cm-1": 420, "symmetry": "Ag", "relative_intensity": null, "raman_active": true, "kinetic_energy": "O 84%"}, {"frequency_cm-1": 421, "symmetry": "Au", "relative_intensity": 8, "raman_active": false, "kinetic_energy": "O 84%", "motion": "bends P₂O₇ groups"}, {"frequency_cm-1": 427, "symmetry": "Ag", "relative_intensity": null, "raman_active": true, "kinetic_energy": "O 79%"}, {"frequency_cm-1": 436, "symmetry": "Ag", "relative_intensity": null, "raman_active": true, "kinetic_energy": "O 75%", "motion": "bends P₂O₇ groups"}, {"frequency_cm-1": 443, "symmetry": "Au", "relative_intensity": 12, "raman_active": false, "kinetic_energy": "O 67%, Mn 24%"}, {"frequency_cm-1": 443, "symmetry": "Ag", "relative_intensity": null, "raman_active": true, "kinetic_energy": "O 85%"}, {"frequency_cm-1": 456, "symmetry": "Au", "relative_intensity": 5, "raman_active": false, "kinetic_energy": "O 74%, P 18%", "motion": "bends P₂O₇ groups"}, {"frequency_cm-1": 476, "symmetry": "Ag", "relative_intensity": null, "raman_active": true, "kinetic_energy": "O 76%, P 20%", "motion": "bends P₂O₇ groups"}, {"frequency_cm-1": 487, "symmetry": "Au", "relative_intensity": 4, "raman_active": false, "kinetic_energy": "O 67%, P 23%", "motion": "bends P₂O₇ groups"}, {"frequency_cm-1": 509, "symmetry": "Ag", "relative_intensity": null, "raman_active": true, "kinetic_energy": "O 71%, P 26%", "motion": "bends P₂O₇ groups"}, {"frequency_cm-1": 515, "symmetry": "Au", "relative_intensity": 1, "raman_active": false, "kinetic_energy": "O 80%, P 16%", "motion": "bends P₂O₇ groups"}, {"frequency_cm-1": 535, "symmetry": "Au", "relative_intensity": 8, "raman_active": false, "kinetic_energy": "O 40%, P 37%, Mn 23%", "motion": "stretches Mn–O"}, {"frequency_cm-1": 541, "symmetry": "Ag", "relative_intensity": null, "raman_active": true, "kinetic_energy": "O 49%, P 34%, Mn 17%"}, {"frequency_cm-1": 542, "symmetry": "Au", "relative_intensity": 7, "raman_active": false, "kinetic_energy": "O 73%, P 25%", "motion": "bends P₂O₇ groups"}, {"frequency_cm-1": 554, "symmetry": "Ag", "relative_intensity": null, "raman_active": true, "kinetic_energy": "O 65%, P 26%", "motion": "stretches Mn–O"}, {"frequency_cm-1": 566, "symmetry": "Au", "relative_intensity": 2, "raman_active": false, "kinetic_energy": "O 48%, P 35%, Mn 16%", "motion": "bends PO₄ groups"}, {"frequency_cm-1": 573, "symmetry": "Au", "relative_intensity": 3, "raman_active": false, "kinetic_energy": "O 64%, P 27%", "motion": "bends P₂O₇ groups"}, {"frequency_cm-1": 575, "symmetry": "Ag", "relative_intensity": null, "raman_active": true, "kinetic_energy": "O 64%, P 27%"}, {"frequency_cm-1": 577, "symmetry": "Ag", "relative_intensity": null, "raman_active": true, "kinetic_energy": "O 70%, P 25%", "motion": "bends P₂O₇ groups"}, {"frequency_cm-1": 579, "symmetry": "Au", "relative_intensity": 34, "raman_active": false, "kinetic_energy": "O 69%, P 26%", "motion": "bends P₂O₇ groups"}, {"frequency_cm-1": 591, "symmetry": "Ag", "relative_intensity": null, "raman_active": true, "kinetic_energy": "O 62%, P 24%", "motion": "bends P₂O₇ groups"}, {"frequency_cm-1": 625, "symmetry": "Au", "relative_intensity": 1, "raman_active": false, "kinetic_energy": "O 78%, P 18%", "motion": "bends P₂O₇ groups"}, {"frequency_cm-1": 630, "symmetry": "Ag", "relative_intensity": null, "raman_active": true, "kinetic_energy": "O 79%, P 16%", "motion": "bends P₂O₇ groups"}, {"frequency_cm-1": 644, "symmetry": "Ag", "relative_intensity": null, "raman_active": true, "kinetic_energy": "O 56%, P 30%", "motion": "bends PO₄ groups"}, {"frequency_cm-1": 647, "symmetry": "Au", "relative_intensity": 2, "raman_active": false, "kinetic_energy": "O 61%, P 26%", "motion": "bends PO₄ groups"}, {"frequency_cm-1": 770, "symmetry": "Ag", "relative_intensity": null, "raman_active": true, "kinetic_energy": "O 52%, P 48%", "motion": "stretches P–O symmetrically"}, {"frequency_cm-1": 780, "symmetry": "Au", "relative_intensity": 6, "raman_active": false, "kinetic_energy": "O 52%, P 46%", "motion": "stretches P–O symmetrically"}, {"frequency_cm-1": 867, "symmetry": "Au", "relative_intensity": 40, "raman_active": false, "kinetic_energy": "O 76%, P 24%", "motion": "stretches P–O"}, {"frequency_cm-1": 890, "symmetry": "Ag", "relative_intensity": null, "raman_active": true, "kinetic_energy": "O 81%, P 19%", "motion": "stretches P–O"}, {"frequency_cm-1": 912, "symmetry": "Ag", "relative_intensity": null, "raman_active": true, "kinetic_energy": "O 72%, P 27%", "motion": "stretches P–O antisymmetrically"}, {"frequency_cm-1": 923, "symmetry": "Au", "relative_intensity": 60, "raman_active": false, "kinetic_energy": "O 71%, P 28%", "motion": "stretches P–O antisymmetrically"}, {"frequency_cm-1": 967, "symmetry": "Au", "relative_intensity": 50, "raman_active": false, "kinetic_energy": "O 71%, P 29%", "motion": "stretches P–O antisymmetrically"}, {"frequency_cm-1": 976, "symmetry": "Ag", "relative_intensity": null, "raman_active": true, "kinetic_energy": "O 68%, P 32%", "motion": "stretches P–O antisymmetrically"}, {"frequency_cm-1": 994, "symmetry": "Au", "relative_intensity": 100, "raman_active": false, "kinetic_energy": "O 70%, P 30%", "motion": "stretches P–O antisymmetrically"}, {"frequency_cm-1": 1008, "symmetry": "Ag", "relative_intensity": null, "raman_active": true, "kinetic_energy": "O 74%, P 25%", "motion": "stretches P–O antisymmetrically"}, {"frequency_cm-1": 1018, "symmetry": "Ag", "relative_intensity": null, "raman_active": true, "kinetic_energy": "O 75%, P 25%", "motion": "stretches P–O"}, {"frequency_cm-1": 1018, "symmetry": "Au", "relative_intensity": 3, "raman_active": false, "kinetic_energy": "O 87%", "motion": "stretches P–O"}, {"frequency_cm-1": 1032, "symmetry": "Ag", "relative_intensity": null, "raman_active": true, "kinetic_energy": "O 81%, P 19%", "motion": "stretches P–O"}, {"frequency_cm-1": 1033, "symmetry": "Au", "relative_intensity": 78, "raman_active": false, "kinetic_energy": "O 65%, P 35%", "motion": "stretches P–O antisymmetrically"}, {"frequency_cm-1": 1054, "symmetry": "Au", "relative_intensity": 6, "raman_active": false, "kinetic_energy": "O 86%", "motion": "stretches P–O"}, {"frequency_cm-1": 1063, "symmetry": "Ag", "relative_intensity": null, "raman_active": true, "kinetic_energy": "O 78%, P 21%", "motion": "stretches P–O"}, {"frequency_cm-1": 1087, "symmetry": "Ag", "relative_intensity": null, "raman_active": true, "kinetic_energy": "O 70%, P 30%", "motion": "stretches P–O"}, {"frequency_cm-1": 1092, "symmetry": "Au", "relative_intensity": 31, "raman_active": false, "kinetic_energy": "O 78%, P 21%", "motion": "stretches P–O"}, {"frequency_cm-1": 1097, "symmetry": "Ag", "relative_intensity": null, "raman_active": true, "kinetic_energy": "O 70%, P 30%", "motion": "stretches P–O"}, {"frequency_cm-1": 1120, "symmetry": "Au", "relative_intensity": 30, "raman_active": false, "kinetic_energy": "O 63%, P 37%", "motion": "stretches P–O antisymmetrically"}, {"frequency_cm-1": 1146, "symmetry": "Au", "relative_intensity": 45, "raman_active": false, "kinetic_energy": "O 66%, P 34%", "motion": "stretches P–O antisymmetrically"}, {"frequency_cm-1": 1171, "symmetry": "Ag", "relative_intensity": null, "raman_active": true, "kinetic_energy": "O 67%, P 33%", "motion": "stretches P–O antisymmetrically"}, {"frequency_cm-1": 1199, "symmetry": "Ag", "relative_intensity": null, "raman_active": true, "kinetic_energy": "O 57%, P 43%", "motion": "stretches P–O antisymmetrically"}, {"frequency_cm-1": 1228, "symmetry": "Au", "relative_intensity": 30, "raman_active": false, "kinetic_energy": "O 59%, P 41%", "motion": "stretches P–O antisymmetrically"}]}, "structure": {"cell": {"a": 7.084, "b": 7.151, "c": 8.616, "alpha": 72.28, "beta": 71.58, "gamma": 71.38}, "sites": [["Mn", "2i", 0.1134, 0.1412, 0.0357], ["Mn", "2i", 0.3671, 0.3787, 0.4613], ["P", "2i", 0.0447, 0.4657, 0.2436], ["P", "2i", 0.3196, 0.9407, 0.7129], ["P", "2i", 0.4622, 0.8392, 0.2101], ["O", "2i", 0.0374, 0.6337, 0.0823], ["O", "2i", 0.0543, 0.2589, 0.2103], ["O", "2i", 0.1384, 0.5045, 0.6102], ["O", "2i", 0.1378, 0.9696, 0.8734], ["O", "2i", 0.2444, 0.4529, 0.2817], ["O", "2i", 0.262, 0.8957, 0.1593], ["O", "2i", 0.2778, 0.1071, 0.5652], ["O", "2i", 0.3507, 0.2302, 0.9287], ["O", "2i", 0.3803, 0.7275, 0.6903], ["O", "2i", 0.4618, 0.68, 0.3745], ["O", "2i", 0.492, 0.0383, 0.2332]], "relaxed_in": "r²SCAN+U (U = 1.7 eV on Mn)", "starting_structure": "a calculated one from the Materials Project"}, "ground_state": {"method": "r²SCAN+U", "program": "dft", "energy_above_hull_meV_per_atom": 40, "magnetic_order": "ferromagnetic"}, "notes_on_the_results": {"notes": ["The Born charges, as means over directions and each element's atoms, are 3.94 for Mn, 4.28 for P and −1.88 for O. A line's dipole needn't follow from the mean Born charges, since their principal values run from 2.88 to 4.67 for Mn, from 2.68 to 5.68 for P and from −4.50 to −0.62 for O.", "The remaining notes are on the crystal's structure and ground state.", "The crystal's relaxation began in space group C2/c with 32 atoms in the primitive cell, and didn't keep that symmetry.", "The gap depends on the magnetic order: on the k-points of the final runs in r²SCAN+U, an order with opposed spins at +5.8 meV per Mn has a gap about 0.5 eV wider than the given order's."]}, "run_times": {"this_property": ["r²SCAN+U finite-difference Γ-point phonons with their ground state (32 atoms, 120 k-points, spin-polarised): 1.7 h on 16 vCPUs (Intel Xeon).", "r²SCAN+U single point with Berry-phase polarisation, 97 runs (32 atoms, 180 k-points, spin-polarised): 63 s to 6.1 min each on 16 vCPUs, summing to 4.4 h.", "HSE06 single point (32 atoms, 3×3×3 k-mesh, spin-polarised): 14 min on 16 vCPUs (Intel Xeon).", "HSE06 DFPT permittivity and Born charges with their ground state (32 atoms, 3×3×3 k-mesh, further k-points of its own for the field's response, spin-polarised): 30 min on 32 vCPUs (Intel Xeon).", "Together these used 117 vCPU-hours."]}}